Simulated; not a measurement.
{"material": "amorphous SiO₂/largely crystalline HfO₂ with an oxide layer of 75% Sr and 25% Ca", "family": "dipole layers between amorphous silica and largely crystalline hafnia", "design": {"dopant": "Sr", "codopant": "Ca", "share": 25}, "added_cations_1e14_per_cm2": {"Ca": 1.81, "Sr": 5.44}, "method": "Learned potentials made this structure. NEP89 quenched the two films, and PET-MAD relaxed them, and then, with every mass set to 25 u, melted the middle of the stack at 5000 K, held it at 3200 K for 4.5 ps, cooled it to 1400 K in 9 ps and then to 100 K, and relaxed it. r²SCAN at 500 eV (PAW, Γ point, dipole correction) then relaxed it for up to 12 steps, towards 0.12 eV/Å. Atoms tagged 0 stayed where the potentials put them, and those tagged 2 moved as one body. The undoped stacks' and crystalline oxides' values were calculated beforehand in the DFT code, with the same PAW files. A threshold shift is the vacuum step of a blank, which is the same stack with a layer of HfO₂, less this stack's.", "check_against_measurements": "This method missed its check: for six elements, differences between mean shifts were 0.32 V off, where 0.25 was allowed and predicting no change gives 0.44. That supports a large change's direction, and not its size. The other quantities are unchecked. No measured shift was compared for Ca. Measured with Sr alone, in other stacks: the most negative of five caps of unknown dose (Kirsch et al., Applied Physics Letters, 2008), whose shifts were 0.25 to 0.6 V in size (Sivasubramani et al., VLSI Symposium 2007).", "limits": "There is no silicon channel, gate metal or fixed charge, and the layer was put at the interface by hand. The potentials have no explicit long-range electrostatics. PET-MAD's energies favour large dipoles more than r²SCAN's do, so it probably exaggerates differences between layers. The slab's free faces can set its gap. The melt's height is fixed by an assumed volume for each oxide, which the added thickness mostly repeats.", "note": "This is one small glass. Its step scatters from glass to glass by 0.6 to 1.2 V, depending on the layer, so only the mean of many is a prediction. A state's shares are as the DFT code divides it among the atoms, and another division would give other shares.", "zero_of_the_shifts": "The blank only adds HfO₂ to HfO₂, which should shift nothing, yet its vacuum step lies 0.26 ± 0.05 V from that of the stack with no layer, for an unknown cause. So the zero of these shifts is unsure by about that much, and those from the blank were mostly more negative than the measured ones.", "threshold_shift_of_all_cells_V": {"mean": -1.085, "standard_error": 0.088, "cells": 127, "mean_from_the_stack_with_no_layer": -0.816}, "r2SCAN": {"vacuum_step_hafnia_less_silica_eV": -0.372, "slab_gap_eV": 4.338, "highest_filled_state_shares": {"O": 0.95, "Si": 0.0, "Hf": 0.05, "Sr": 0.0, "Ca": 0.0}, "lowest_empty_state_shares": {"O": 0.59, "Si": 0.07, "Hf": 0.19, "Sr": 0.14, "Ca": 0.01}, "threshold_shift_V": -1.457, "largest_force_left_eV_per_angstrom": 0.159, "dopants": {"Ca": {"effective_coordination_number": 5.53, "oxygen_bond_angstrom": 2.333, "share_of_its_oxygens_on_Si": 0.09, "share_of_its_oxygens_on_Hf": 0.91}, "Sr": {"effective_coordination_number": 5.94, "oxygen_bond_angstrom": 2.6, "share_of_its_oxygens_on_Si": 0.62, "share_of_its_oxygens_on_Hf": 0.54}}, "Si_O_Si_bridges": 41, "oxygens_on_one_Si": 14, "O_O_bonds": 0}, "structure_from_the_learned_potentials": {"cell_angstrom": [10.5, 10.5, 29.0], "elements": "O O Si O O Si O O O O Si Si O Si O O Si Si Si O Si O O O Si Si O O O O Si Si O O O O Si O O O O O Si O Si Si O Si O O O O Si O O O O O O O O Si O Si Si Si O O Si O O O O O Hf O O O O O O Hf Hf Hf Hf O Hf Hf O O O O O O O Hf O Hf O O O O O O Hf O Hf Hf O O Hf O Hf O O O O O Hf Hf Hf O O Hf O O O Hf O O O Hf Hf O O Hf O O O O Hf Hf O O O O Sr Ca O O Sr O O Sr O Ca Sr O Sr Sr", "tags": "1001110011011110011100101001010001101000000101000011000101100111111101012112212121111221111122222121122112221122212211111111222211122122121122221111111111111111", "positions_angstrom": [[1.832, 5.368, 14.635], [4.109, 6.675, 7.465], [1.584, 4.051, 7.989], [9.446, 9.053, 12.259], [6.428, 5.694, 11.635], [2.582, 6.692, 14.069], [2.352, 7.379, 5.712], [8.678, 5.124, 7.606], [3.222, 2.158, 9.958], [8.777, 3.246, 9.702], [1.629, 8.667, 6.433], [0.56, 5.044, 15.611], [10.418, 3.675, 15.077], [1.391, 9.026, 9.52], [5.787, 10.426, 12.653], [1.655, 8.47, 8.059], [7.398, 9.168, 8.522], [6.532, 1.784, 15.76], [6.886, 1.054, 13.024], [2.126, 3.494, 11.992], [3.836, 0.393, 6.29], [2.869, 3.189, 7.521], [2.809, 6.364, 12.454], [0.127, 3.354, 7.824], [3.368, 7.458, 11.373], [7.943, 5.652, 6.242], [7.91, 9.407, 5.422], [2.064, 8.047, 10.629], [6.96, 10.434, 7.601], [1.965, 0.02, 9.563], [5.672, 6.67, 7.885], [6.789, 10.482, 5.981], [5.194, 10.15, 5.74], [10.335, 9.077, 9.842], [3.067, 0.372, 12.904], [5.534, 3.272, 6.647], [9.262, 9.764, 10.83], [0.074, 8.82, 5.945], [6.182, 8.06, 8.581], [6.534, 6.389, 6.554], [7.602, 4.289, 5.369], [2.514, 9.981, 6.038], [3.943, 3.288, 6.291], [4.386, 10.423, 10.478], [9.007, 8.393, 6.147], [4.256, 10.205, 12.104], [3.984, 0.674, 7.896], [2.973, 6.073, 6.459], [8.116, 2.613, 7.272], [3.692, 1.853, 5.537], [9.575, 0.886, 10.916], [1.847, 4.357, 9.596], [9.042, 3.619, 8.12], [3.614, 4.779, 5.637], [7.008, 1.477, 5.336], [4.185, 8.546, 12.26], [8.846, 6.849, 5.595], [4.368, 6.786, 10.341], [9.631, 3.191, 12.168], [8.65, 8.45, 7.746], [5.913, 5.393, 8.853], [3.434, 0.693, 9.418], [7.339, 1.974, 11.737], [8.81, 2.345, 11.084], [2.935, 3.572, 10.629], [5.401, 5.486, 10.444], [10.085, 6.399, 15.736], [4.386, 4.249, 10.696], [7.038, 2.917, 6.106], [7.834, 9.57, 10.041], [1.665, 5.462, 7.211], [6.224, 2.052, 14.141], [0.558, 6.102, 23.657], [8.126, 0.353, 13.757], [2.677, 4.418, 19.569], [8.198, 7.843, 21.649], [5.477, 0.848, 21.844], [3.888, 7.106, 14.884], [8.242, 2.591, 23.603], [1.333, 7.896, 17.885], [0.552, 2.602, 23.662], [5.316, 9.701, 18.061], [0.012, 6.275, 18.281], [9.923, 7.999, 13.935], [5.255, 3.115, 18.39], [0.55, 9.604, 23.664], [6.95, 4.342, 23.23], [2.859, 7.862, 19.49], [1.643, 9.6, 19.866], [6.356, 0.204, 16.283], [6.543, 7.765, 17.512], [4.005, 6.211, 20.005], [8.198, 4.34, 21.645], [8.242, 9.588, 23.609], [5.477, 4.347, 21.84], [1.7, 7.853, 23.235], [0.227, 0.85, 21.846], [2.724, 0.892, 19.42], [2.948, 7.859, 21.648], [1.7, 2.654, 19.282], [6.799, 9.957, 19.312], [8.198, 0.839, 21.65], [5.477, 7.851, 21.842], [7.039, 2.369, 19.016], [8.602, 10.392, 15.696], [0.225, 7.852, 21.848], [4.362, 2.598, 22.129], [6.948, 7.843, 23.233], [1.462, 7.887, 14.064], [8.217, 8.371, 15.119], [1.698, 0.852, 23.238], [8.247, 6.087, 23.603], [9.613, 2.597, 22.132], [8.156, 1.97, 15.87], [5.801, 2.596, 23.657], [2.993, 9.604, 23.608], [8.789, 5.092, 17.678], [9.373, 2.616, 19.888], [8.1, 4.274, 19.463], [0.191, 9.508, 18.454], [8.004, 6.814, 16.506], [3.899, 8.289, 17.69], [4.199, 9.523, 19.915], [8.222, 0.833, 19.54], [2.948, 4.35, 21.644], [2.998, 6.102, 23.599], [2.996, 2.606, 23.606], [9.615, 6.096, 22.131], [1.479, 6.05, 19.636], [9.292, 7.912, 17.925], [1.017, 4.84, 17.178], [9.611, 9.599, 22.135], [6.947, 0.842, 23.235], [4.276, 0.945, 18.056], [5.804, 6.096, 23.654], [4.365, 6.099, 22.126], [9.266, 5.977, 19.975], [0.227, 4.347, 21.846], [6.813, 5.862, 15.304], [1.484, 0.412, 17.705], [1.703, 4.35, 23.233], [4.361, 9.6, 22.133], [5.8, 9.596, 23.661], [2.948, 0.856, 21.651], [9.369, 6.334, 13.139], [9.436, 9.683, 20.042], [6.292, 7.35, 13.371], [4.822, 6.234, 16.905], [4.132, 2.67, 20.038], [6.31, 4.818, 18.868], [8.173, 4.125, 14.038], [5.662, 2.9, 16.459], [10.441, 9.928, 15.202], [1.028, 1.72, 13.048], [3.768, 4.419, 17.922], [7.666, 7.872, 19.561], [2.386, 9.324, 15.867], [9.177, 0.336, 17.722], [0.063, 2.494, 17.419], [0.44, 5.222, 11.693]]}, "structure_after_r2SCAN": {"cell_angstrom": [10.5, 10.5, 29.0], "elements": "O O Si O O Si O O O O Si Si O Si O O Si Si Si O Si O O O Si Si O O O O Si Si O O O O Si O O O O O Si O Si Si O Si O O O O Si O O O O O O O O Si O Si Si Si O O Si O O O O O Hf O O O O O O Hf Hf Hf Hf O Hf Hf O O O O O O O Hf O Hf O O O O O O Hf O Hf Hf O O Hf O Hf O O O O O Hf Hf Hf O O Hf O O O Hf O O O Hf Hf O O Hf O O O O Hf Hf O O O O Sr Ca O O Sr O O Sr O Ca Sr O Sr Sr", "tags": "1001110011011110011100101001010001101000000101000011000101100111111101012112212121111221111122222121122112221122212211111111222211122122121122221111111111111111", "positions_angstrom": [[1.734, 5.844, 14.515], [4.109, 6.675, 7.465], [1.584, 4.051, 7.989], [9.66, 9.556, 12.141], [6.392, 5.805, 11.608], [2.561, 7.128, 13.951], [2.352, 7.379, 5.712], [8.678, 5.124, 7.606], [3.356, 2.243, 9.929], [8.709, 3.466, 9.681], [1.629, 8.667, 6.433], [0.43, 5.697, 15.484], [10.139, 4.464, 14.867], [1.377, 9.157, 9.458], [5.754, 10.552, 12.578], [1.655, 8.47, 8.059], [7.398, 9.168, 8.522], [6.394, 2.283, 15.391], [6.756, 1.318, 12.769], [2.037, 3.337, 11.967], [3.836, 0.393, 6.29], [2.869, 3.189, 7.521], [2.796, 6.549, 12.408], [0.127, 3.354, 7.824], [3.363, 7.561, 11.268], [7.943, 5.652, 6.242], [7.91, 9.407, 5.422], [2.078, 8.261, 10.6], [6.96, 10.434, 7.601], [1.919, 0.172, 9.492], [5.672, 6.67, 7.885], [6.789, 10.482, 5.981], [5.194, 10.15, 5.74], [10.307, 9.256, 9.679], [3.045, 0.365, 12.905], [5.534, 3.272, 6.647], [9.272, 9.994, 10.656], [0.074, 8.82, 5.945], [6.182, 8.06, 8.581], [6.534, 6.389, 6.554], [7.602, 4.289, 5.369], [2.514, 9.981, 6.038], [3.943, 3.288, 6.291], [4.332, 10.45, 10.434], [9.007, 8.393, 6.147], [4.23, 10.256, 12.055], [3.984, 0.674, 7.896], [2.973, 6.073, 6.459], [8.116, 2.613, 7.272], [3.692, 1.853, 5.537], [9.491, 1.119, 10.609], [1.846, 4.35, 9.59], [9.042, 3.619, 8.12], [3.614, 4.779, 5.637], [7.008, 1.477, 5.336], [4.252, 8.607, 12.14], [8.846, 6.849, 5.595], [4.31, 6.823, 10.235], [9.418, 3.242, 12.192], [8.65, 8.45, 7.746], [5.913, 5.393, 8.853], [3.426, 0.773, 9.394], [7.14, 2.078, 11.372], [8.672, 2.512, 10.986], [2.893, 3.59, 10.654], [5.35, 5.53, 10.438], [10.118, 7.136, 15.589], [4.305, 4.352, 10.814], [7.038, 2.917, 6.106], [7.809, 9.593, 10.042], [1.665, 5.462, 7.211], [6.035, 2.386, 13.767], [0.501, 6.902, 23.306], [8.081, 0.766, 13.464], [2.602, 5.144, 19.211], [8.141, 8.644, 21.297], [5.42, 1.648, 21.492], [3.8, 7.616, 14.799], [8.185, 3.392, 23.252], [1.288, 8.638, 17.592], [0.495, 3.402, 23.311], [5.259, 10.43, 17.771], [-0.049, 7.046, 18.023], [9.925, 8.424, 13.813], [5.167, 3.797, 17.963], [0.494, 10.405, 23.312], [6.893, 5.143, 22.879], [2.795, 8.616, 19.168], [1.584, 10.383, 19.545], [6.242, 0.747, 15.982], [6.491, 8.49, 17.263], [3.971, 6.987, 19.604], [8.141, 5.141, 21.294], [8.185, 10.389, 23.257], [5.42, 5.148, 21.489], [1.643, 8.654, 22.883], [0.17, 1.65, 21.495], [2.685, 1.643, 19.087], [2.891, 8.659, 21.296], [1.627, 3.376, 18.994], [6.749, 10.754, 18.995], [8.141, 1.64, 21.299], [5.42, 8.651, 21.491], [6.951, 3.139, 18.689], [8.582, 10.958, 15.415], [0.168, 8.653, 21.496], [4.305, 3.399, 21.778], [6.891, 8.644, 22.882], [1.46, 8.331, 13.813], [8.192, 8.948, 14.867], [1.641, 1.653, 22.886], [8.19, 6.888, 23.252], [9.556, 3.398, 21.78], [8.013, 2.501, 15.444], [5.744, 3.396, 23.306], [2.936, 10.404, 23.256], [8.738, 5.831, 17.389], [9.296, 3.411, 19.518], [7.98, 5.033, 19.126], [0.172, 10.274, 18.115], [7.894, 7.464, 16.294], [3.843, 9.041, 17.389], [4.134, 10.314, 19.591], [8.166, 1.619, 19.203], [2.892, 5.151, 21.293], [2.942, 6.903, 23.247], [2.939, 3.406, 23.255], [9.558, 6.897, 21.78], [1.433, 6.82, 19.356], [9.247, 8.696, 17.577], [0.91, 5.486, 17.03], [9.554, 10.4, 21.783], [6.89, 1.643, 22.883], [4.251, 1.705, 17.724], [5.748, 6.897, 23.303], [4.308, 6.9, 21.774], [9.172, 6.776, 19.642], [0.17, 5.148, 21.495], [6.76, 6.489, 15.075], [1.474, 1.152, 17.351], [1.646, 5.151, 22.881], [4.304, 10.4, 21.782], [5.743, 10.396, 23.31], [2.891, 1.657, 21.3], [9.221, 6.837, 12.993], [9.389, 10.479, 19.692], [6.518, 7.8, 13.037], [4.784, 6.939, 16.809], [4.081, 3.464, 19.673], [6.226, 5.546, 18.371], [7.835, 4.601, 13.827], [5.608, 3.495, 16.028], [10.429, 10.545, 14.871], [0.776, 1.362, 12.673], [3.664, 5.086, 17.543], [7.684, 8.724, 19.232], [2.452, 9.925, 15.493], [9.135, 1.083, 17.379], [0.02, 3.167, 17.128], [0.472, 5.138, 12.274]]}, "run_times": ["melt and quench of 2 cells with the learned potential PET-MAD, 64 runs (160 atoms): 2,532 to 5,174 s each on 4 vCPUs (AMD EPYC, Intel Xeon).", "r²SCAN relaxation, 127 runs (160 atoms): 103 to 1,049 s each on 16 vCPUs (AMD EPYC, Intel Xeon).", "HSE06 single point, 4 runs (160 atoms): 415 to 643 s each on 16 vCPUs (AMD EPYC)."]}